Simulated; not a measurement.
{"formula": "K2NaPO4", "space_group": "I-4", "property": "effective masses", "method": {"name": "r²SCAN without spin–orbit coupling or phonons, as the bare bands' conductivity masses, averaged over each edge's carriers at 300 K", "program": "The DFT code and BoltzTraP2 26.3.1", "known_error": "We have no test on bands as narrow as its holes', whose masses depend strongly on the functional, and whose real carriers often hop as small polarons, while in our tests the electrons' masses of 12 semiconductors were 8% off HSE06's."}, "notes": ["A carrier's mass is the harmonic mean over directions.", "The distance to the next band is the least at one k-point, among the states within 0.1 eV of the edge.", "Values are capped at 50 mₑ. A heavier mass is only rough, and the interpolation's noise can make it far too light.", "Coordinates of k are in the reciprocal axes of the conventional cell.", "The remaining notes are on the crystal's structure and ground state.", "The gap in r²SCAN is typically 20 to 30% too narrow, by our tests."], "structure": {"cell": {"a": 5.919, "c": 7.05}, "sites": [["K", "2a", 0, 0, 0], ["K", "2c", 0, 0.5, 0.25], ["Na", "2b", 0, 0, 0.5], ["P", "2d", 0, 0.5, 0.75], ["O", "8g", 0.1238, 0.3232, 0.6252]], "relaxed_in": "r²SCAN", "starting_structure": "a calculated one from the Alexandria database"}, "values": {"electron_mass_mₑ": 0.51, "electron_masses_by_direction_mₑ": {"in the ab plane": 0.51, "along c": 0.53}, "electron_density_of_states_mass_mₑ": 0.51, "effective_density_of_conduction_states_at_300_K_per_cm3": 9.1e+18, "conduction_bottom_at": "Γ", "distance_to_the_next_conduction_band_eV": 2.71, "hole_mass_mₑ": 13, "hole_masses_by_direction_mₑ": {"in the ab plane": 9.6, "along c": "over 50"}, "hole_density_of_states_mass_mₑ": 21, "effective_density_of_valence_states_at_300_K_per_cm3": 2.4e+21, "valence_top_at": "zone-boundary point k = (0.5, 0.5, 0)", "distance_to_the_next_valence_band_eV": 0.0}, "ground_state": {"method": "r²SCAN", "program": "dft", "energy_above_hull_meV_per_atom": 31, "magnetic_order": "none"}, "notes_on_the_results": {"notes": ["Holes, whose edge lies at the zone-boundary point k = (0.5, 0.5, 0): 9.57 mₑ in the ab plane and 63 along c, with a harmonic mean of 13.3. Their density-of-states mass, with all bands and valleys, is 21.0 mₑ. At the edge's own wavevector, the next band lies 0.10 eV lower. Among the states within 0.1 eV of the edge, that vertical distance falls to zero."]}, "run_times": {"this_property": ["r²SCAN single point with band energies, 2 runs (8 atoms, 72 k-points): 7 s (bands at 67 k-points) and 12 s (bands at 68 k-points) on 4 vCPUs.", "r²SCAN single point with band energies, 3 runs (8 atoms, 72 k-points): from 9 s (bands at 239 k-points) to 15 s (bands at 320 k-points) on 16 vCPUs (Intel Xeon), summing to 34 s.", "BoltzTraP2, band interpolation and Boltzmann transport (8 atoms, 4 bands, 334 irreducible k-points): 8 s on 4 vCPUs (AMD EPYC).", "Together these used 11 vCPU-minutes."]}}